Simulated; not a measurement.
{"formula": "YIrAl4", "space_group": "Cmcm", "property": "Mössbauer parameters", "of": {"nucleus": "193Ir"}, "method": {"name": "r²SCAN", "program": "dft", "known_error": "These runs use's own PAW data, which differ from the ground state's."}, "notes": ["Spin–orbit coupling is left out, which can move the gradients at and beside Ir. In our tests it moved some heavy elements' by next to nothing, and Bi's in Bi₂Se₃ by over half."], "values": {"sites": {"Ir": {"isomer_shift_mm_per_s": 1.22, "quadrupole_splitting_mm_per_s": 1.88, "Vzz_1e21_V_per_m2": 11.8, "asymmetry": 0.45, "Vzz_axis": "along c"}}}, "structure": {"cell": {"a": 4.157, "b": 15.74, "c": 6.688}, "sites": [["Y", "4c", 0, 0.38, 0.25], ["Ir", "4c", 0, 0.7238, 0.25], ["Al", "4a", 0, 0, 0], ["Al", "4c", 0, 0.5709, 0.25], ["Al", "8f", 0, 0.1867, 0.0528]], "relaxed_in": "r²SCAN", "starting_structure": "a calculated one from the Alexandria database"}, "ground_state": {"method": "r²SCAN", "program": "dft", "energy_above_hull_meV_per_atom": 102, "magnetic_order": "none"}, "notes_on_the_results": {"notes": ["The parameters are for atoms at rest. Velocities are for the γ ray of 73 keV. The splitting has the sign of eQVzz, for the ground level's tabulated quadrupole moment Q of +751 mb (Stone, IAEA, INDC(NDS)-0833, 2021).", "By Löwdin's projections in the DFT code, Ir's d orbitals hold 8.26 electrons, and dxy + dx²−y² − (dxz + dyz)/2 − dz² is −0.01, with z along the axis of Vzz. These counts move charge from anions to cations, so they compare only between sites with like neighbours, and to about 0.03 electron. A positive imbalance makes Vzz more positive, but uneven p orbitals, which aren't counted, often outweigh it.", "The isomer shift is against Ir metal, from the density at the nucleus by a straight line that is fitted to the measured shifts of 7 sites. So few sites make the known error itself unsure, and five of them are complex ions, which we calculated in salts of our own choice."]}, "run_times": {"this_property": ["r²SCAN single point with electric field gradients (12 atoms, 900 k-points): 49 s on 4 vCPUs (Intel Xeon).", "r²SCAN single point with electric field gradients on a coarser k-mesh as a check (12 atoms, 384 k-points): 30 s on 4 vCPUs (Intel Xeon).", "r²SCAN single point (12 atoms, 384 k-points): 26 s on 4 vCPUs (AMD EPYC).", "Together these used 7.0 vCPU-minutes."]}}